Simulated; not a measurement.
{"formula": "MgPdPt2O6", "space_group": "Cmmm", "property": "Seebeck coefficient against doping and temperature", "of": {"carriers": "electrons"}, "method": {"name": "Boltzmann equation at a constant relaxation time, on r²SCAN's bands with spin–orbit coupling", "program": "The DFT code and BoltzTraP2 26.3.1", "known_error": "In our tests on 18 doped crystals with gaps under 1 eV in r²SCAN, it missed 76 measured coefficients by 24 μV/K in the median, and nine in ten by under 100."}, "notes": ["BoltzTraP2 interpolated the bands from 477 k-points that symmetry leaves distinct, and misses further points near the edges by about 1 meV.", "Each mass is that of one parabolic band with as many electrons and the same conductivity or Seebeck coefficient. Those are of the electrons alone, and count the undoped crystal's own among them.", "The values without an axis are for grains of all orientations side by side.", "While one sign of carrier conducts, the coefficient depends on how the relaxation time changes with energy, and not on its length. The second set of values has scattering in proportion to the density of states, which in doped crystals missed measurements by more, nearly always falling short, and sometimes had the wrong sign.", "Doping only moves the Fermi level in the static crystal's bands, which is crude at 10²¹ per cm³. Phonon drag and polarons are left out, and whether the crystal can be so doped or so heated isn't calculated."], "caution": "Some of these results are doubtful; see the notes after them.", "structure": {"cell": {"a": 7.079, "b": 9.92, "c": 3.17}, "sites": [["Mg", "2a", 0, 0, 0], ["Pd", "2b", 0.5, 0, 0], ["Pt", "4f", 0.25, 0.25, 0.5], ["O", "4j", 0, 0.1482, 0.5], ["O", "8p", 0.2125, 0.3723, 0]], "relaxed_in": "r²SCAN", "starting_structure": "a calculated one from the Open Quantum Materials Database"}, "values": {"net_doping_per_cm3": [1e+18, 1e+19, 1e+20, 1e+21], "seebeck_coefficient_microvolt_per_K": {"300 K": [-662, -464, -269, -108], "600 K": [-752, -560, -363, -180], "900 K": [42, -540, -413, -221]}, "seebeck_coefficient_with_scattering_by_density_of_states_microvolt_per_K": {"300 K": [-618, -420, -227, -62], "600 K": [-709, -518, -322, -153], "900 K": [261, -464, -382, -199]}, "seebeck_coefficient_by_axis_microvolt_per_K": {"a": {"300 K": [-646, -448, -251, -76], "600 K": [-719, -521, -324, -136], "900 K": [-622, -562, -370, -180]}, "b": {"300 K": [-692, -494, -301, -140], "600 K": [-784, -586, -388, -193], "900 K": [-641, -609, -417, -217]}, "c": {"300 K": [-659, -461, -265, -104], "600 K": [-751, -564, -368, -190], "900 K": [265, -496, -426, -238]}}, "conductivity_over_relaxation_time_1e18_per_ohm_m_s": {"300 K": [0.01, 0.1, 0.99, 9.1], "600 K": [0.0093, 0.093, 0.92, 8.9], "900 K": [0.041, 0.097, 0.9, 8.9]}, "conductivity_over_relaxation_time_by_axis_1e18_per_ohm_m_s": {"a": {"300 K": [0.009, 0.09, 0.88, 6.7], "600 K": [0.0067, 0.066, 0.65, 5.4], "900 K": [0.012, 0.055, 0.53, 4.6]}, "b": {"300 K": [0.0063, 0.063, 0.64, 7.7], "600 K": [0.0076, 0.076, 0.77, 8.3], "900 K": [0.018, 0.082, 0.8, 8.2]}, "c": {"300 K": [0.015, 0.15, 1.5, 13], "600 K": [0.014, 0.14, 1.3, 13], "900 K": [0.092, 0.15, 1.4, 14]}}, "undoped_seebeck_coefficient_microvolt_per_K": {"600 K": 355, "900 K": 238}, "undoped_seebeck_coefficient_with_scattering_by_density_of_states_microvolt_per_K": {"600 K": 486, "900 K": 420}, "undoped_seebeck_coefficient_by_axis_microvolt_per_K": {"a": {"600 K": -772, "900 K": -587}, "b": {"600 K": -697, "900 K": -585}, "c": {"600 K": 617, "900 K": 418}}, "undoped_conductivity_over_relaxation_time_1e18_per_ohm_m_s": {"600 K": 0.0011, "900 K": 0.044}, "undoped_conductivity_over_relaxation_time_by_axis_1e18_per_ohm_m_s": {"a": {"600 K": 0.00028, "900 K": 0.0092}, "b": {"600 K": 0.00034, "900 K": 0.014}, "c": {"600 K": 0.0026, "900 K": 0.11}}, "undoped_carriers_of_each_sign_per_cm3": {"600 K": 3.7e+16, "900 K": 1.6e+18}, "fermi_level_above_the_conduction_band_bottom_eV": {"300 K": [-0.14, -0.08, -0.01, 0.08], "600 K": [-0.33, -0.21, -0.09, 0.06], "900 K": [-0.48, -0.36, -0.18, 0.02]}, "conductivity_mass_in_electron_masses": {"300 K": [2.8, 2.8, 2.8, 3.1], "600 K": [3.0, 3.0, 3.1, 3.2], "900 K": [3.1, 3.1, 3.1, 3.2]}, "seebeck_mass_in_electron_masses": {"300 K": [3.7, 3.7, 3.7, 3.9], "600 K": [3.9, 3.9, 3.9, 4.0], "900 K": [3.9, 3.9, 3.9, 3.8]}, "highest_power_factor_over_relaxation_time_1e10_W_per_m_K2_s": {"300 K": 11, "600 K": 29, "900 K": 44}, "doping_at_that_power_factor_per_cm3": {"300 K": 1e+21, "600 K": 1e+21, "900 K": 1e+21}, "seebeck_coefficient_at_that_power_factor_microvolt_per_K": {"300 K": -108, "600 K": -180, "900 K": -221}, "gap_of_these_bands_eV": 0.99}, "ground_state": {"method": "r²SCAN", "program": "dft", "energy_above_hull_meV_per_atom": 0, "magnetic_order": "none"}, "notes_on_the_results": {"notes": ["The undoped crystal's own electrons and holes change the coefficient by 10 μV/K or more up to 10¹⁹ per cm³ at 900 K, and the second set's often at heavier doping and lower temperature too. Those values, of which some even have their sign reversed, hang on the gap, and on giving electrons and holes the same relaxation time. r²SCAN usually makes a gap too narrow. HSE06 gives these bands a gap of 2.18 eV.", "The bands have a gap of 0.99 eV, against a gap of 0.98 eV without spin–orbit coupling.", "Within 0.3 eV of their bottom, the conduction bands have minima at the zone-boundary point k = (0, 1, 0.5) (one valley) and at a point near k = (0, 1, 0.37) (2 valleys, 0.28 eV higher). Here k is in the reciprocal axes of the conventional cell. Valleys with a barrier of under 15 meV between them count as one.", "The undoped values hang on the gap, and the coefficient above all on the assumption that electrons and holes have the same relaxation time. At 600 K they hold only for a perfect crystal, since a real one's defects can outnumber so few carriers. At 300 K the gap is too wide for the sums to give them.", "The highest power factor is sought among the dopings of 10¹⁷ to 10²¹ per cm³ that give the coefficient the carriers' own sign, and leave the Fermi level within 0.5 eV of the gap. At 300, 600 and 900 K it is still rising at one of those limits.", "The remaining notes are on the crystal's structure and ground state.", "In our tests on compounds of Rh, Ir, Pd, Pt or Au with oxygen or a halogen, so narrow a gap in r²SCAN was typically 45 to 65% narrower than HSE06's, which may itself be too wide."]}, "run_times": {"this_property": ["r²SCAN+SOC single point with band energies, 3 runs (10 atoms, 150 k-points): from 11 s (bands at 73 k-points) to 28 s (bands at 253 k-points) on 16 vCPUs (AMD EPYC), summing to 67 s.", "BoltzTraP2, band interpolation and Boltzmann transport (10 atoms, 7 bands, 477 irreducible k-points): 8 s on 4 vCPUs (AMD EPYC).", "BoltzTraP2, band interpolation and search for valleys (10 atoms, 7 bands, 477 irreducible k-points): 4 s on 4 vCPUs (AMD EPYC).", "Together these used 19 vCPU-minutes."]}}